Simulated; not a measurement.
{"material": "amorphous SiO₂/largely crystalline HfO₂ with an oxide layer of 50% Be and 50% Ge", "family": "dipole layers between amorphous silica and largely crystalline hafnia", "design": {"dopant": "Be", "codopant": "Ge", "share": 50}, "added_cations_1e14_per_cm2": {"Be": 3.63, "Ge": 3.63}, "method": "Learned potentials made this structure. NEP89 quenched the two films, and PET-MAD relaxed them, and then, with every mass set to 25 u, melted the middle of the stack at 5000 K, held it at 3200 K for 4.5 ps, cooled it to 1400 K in 9 ps and then to 100 K, and relaxed it. r²SCAN at 500 eV (PAW, Γ point, dipole correction) then relaxed it for up to 12 steps, towards 0.12 eV/Å. Atoms tagged 0 stayed where the potentials put them, and those tagged 2 moved as one body. The undoped stacks' and crystalline oxides' values were calculated beforehand in the DFT code, with the same PAW files. A threshold shift is the vacuum step of a blank, which is the same stack with a layer of HfO₂, less this stack's.", "check_against_measurements": "This method missed its check: for six elements, differences between mean shifts were 0.32 V off, where 0.25 was allowed and predicting no change gives 0.44. That supports a large change's direction, and not its size. The other quantities are unchecked. No measured shift was compared for Be. No measured shift was compared for Ge.", "limits": "There is no silicon channel, gate metal or fixed charge, and the layer was put at the interface by hand. The potentials have no explicit long-range electrostatics. PET-MAD's energies favour large dipoles more than r²SCAN's do, so it probably exaggerates differences between layers. The slab's free faces can set its gap. The melt's height is fixed by an assumed volume for each oxide, which the added thickness mostly repeats.", "note": "This is one small glass. Its step scatters from glass to glass by 0.6 to 1.2 V, depending on the layer, so only the mean of many is a prediction. A state's shares are as the DFT code divides it among the atoms, and another division would give other shares.", "zero_of_the_shifts": "The blank only adds HfO₂ to HfO₂, which should shift nothing, yet its vacuum step lies 0.26 ± 0.05 V from that of the stack with no layer, for an unknown cause. So the zero of these shifts is unsure by about that much, and those from the blank were mostly more negative than the measured ones.", "threshold_shift_of_all_cells_V": {"mean": 0.158, "standard_error": 0.072, "cells": 126, "mean_from_the_stack_with_no_layer": 0.423}, "left_out_of_the_mean_because": "the gap was under 0.2 eV", "r2SCAN": {"vacuum_step_hafnia_less_silica_eV": 0.169, "slab_gap_eV": 0.07, "highest_filled_state_shares": {"O": 0.93, "Si": 0.0, "Hf": 0.05, "Ge": 0.01, "Be": 0.02}, "lowest_empty_state_shares": {"O": 0.48, "Si": 0.02, "Hf": 0.0, "Ge": 0.49, "Be": 0.01}, "threshold_shift_V": -1.846, "largest_force_left_eV_per_angstrom": 0.994, "dopants": {"Be": {"effective_coordination_number": 3.19, "oxygen_bond_angstrom": 1.565, "share_of_its_oxygens_on_Si": 0.5, "share_of_its_oxygens_on_Hf": 0.5}, "Ge": {"effective_coordination_number": 4.05, "oxygen_bond_angstrom": 1.77, "share_of_its_oxygens_on_Si": 0.29, "share_of_its_oxygens_on_Hf": 0.76}}, "Si_O_Si_bridges": 43, "oxygens_on_one_Si": 10, "O_O_bonds": 0}, "structure_from_the_learned_potentials": {"cell_angstrom": [10.5, 10.5, 28.0], "elements": "O O O O Si O O Si Si Si O O Si O O O O Si Si O O O O O Si Si O Si O O O O O Si Si Si O Si Si Si Si O O O O O O Si O O O O O O O O O O Si Si Si O O Si O O Si O O O Si O O O Hf O O Hf O O O Hf O O Hf O Hf Hf O O O O Hf Hf Hf O O O Hf Hf O O O O O O O Hf Hf Hf Hf O O Hf Hf O O O O Hf O O Hf Hf O Hf O Hf O O O Hf O O O O O O Hf O O O O O Ge O O Be Ge O O O O O O Be Be O Ge Be O Ge O O", "tags": "01001011111001110110111010011010100000000111001001101010000100000110111021211212122221222112111221122222221111111222111112112112121212122222121111111111111111111111", "positions_angstrom": [[6.782, 2.084, 7.292], [9.017, 8.406, 10.513], [2.41, 1.189, 8.089], [6.141, 0.869, 5.052], [0.334, 6.047, 12.265], [6.708, 7.78, 6.321], [5.024, 7.751, 11.756], [10.436, 2.046, 10.74], [10.187, 5.038, 9.598], [5.851, 8.952, 12.496], [3.712, 4.267, 12.918], [4.824, 8.987, 5.173], [7.979, 6.825, 6.739], [5.241, 2.446, 11.722], [4.588, 6.306, 9.47], [0.629, 5.872, 10.635], [10.348, 5.186, 7.974], [2.422, 0.493, 9.556], [8.312, 7.247, 9.63], [9.706, 1.882, 7.694], [1.367, 1.343, 10.441], [7.403, 8.436, 12.694], [8.733, 5.702, 9.915], [5.014, 4.557, 7.489], [5.231, 1.06, 10.9], [10.426, 5.354, 6.359], [1.465, 5.712, 5.907], [0.412, 2.126, 15.685], [2.078, 9.441, 9.168], [2.702, 5.34, 8.184], [10.275, 3.483, 10.029], [10.083, 3.88, 5.802], [5.943, 10.353, 11.683], [9.359, 0.531, 8.529], [7.016, 2.098, 5.679], [4.957, 0.007, 5.78], [5.346, 5.989, 5.23], [6.513, 0.741, 8.149], [1.21, 9.049, 7.812], [5.143, 7.518, 5.84], [9.977, 2.309, 6.148], [6.779, 7.3, 10.027], [9.556, 9.942, 12.693], [0.749, 10.155, 17.538], [9.336, 6.486, 5.863], [7.905, 10.429, 8.168], [3.775, 0.559, 10.401], [2.366, 6.455, 7.057], [0.948, 1.643, 5.813], [9.202, 7.08, 16.975], [6.103, 1.29, 9.572], [7.331, 5.355, 6.928], [9.863, 7.316, 12.643], [8.602, 1.874, 5.339], [3.978, 3.878, 10.055], [1.222, 7.476, 7.603], [6.362, 3.542, 5.279], [3.753, 7.246, 6.703], [2.174, 0.802, 6.493], [5.526, 6.605, 10.74], [5.979, 4.816, 6.209], [10.334, 9.829, 8.088], [5.356, 10.391, 7.378], [4.13, 4.898, 8.805], [1.809, 9.721, 6.465], [1.704, 6.1, 13.023], [4.618, 3.944, 11.622], [3.577, 0.885, 5.673], [9.373, 1.008, 10.069], [5.73, 5.171, 11.501], [8.956, 8.564, 12.154], [8.545, 7.534, 8.058], [7.738, 5.479, 21.121], [6.047, 0.358, 15.569], [2.487, 6.598, 21.418], [2.453, 6.829, 19.319], [6.848, 7.299, 16.773], [9.489, 1.346, 21.419], [1.338, 7.402, 17.107], [7.736, 8.005, 20.929], [7.919, 4.798, 17.403], [4.237, 4.014, 22.518], [4.228, 2.758, 20.935], [5.987, 7.97, 22.881], [2.486, 1.349, 21.419], [6.07, 6.826, 19.233], [5.989, 6.596, 21.413], [4.236, 9.263, 22.516], [2.49, 5.164, 22.948], [6.299, 9.343, 18.923], [2.638, 9.417, 18.979], [0.734, 8.004, 20.932], [7.889, 8.185, 18.549], [2.715, 0.382, 17.36], [4.128, 3.08, 18.832], [5.99, 5.162, 22.941], [0.735, 2.755, 20.937], [4.482, 9.942, 17.556], [3.92, 3.323, 15.458], [5.988, 1.347, 21.418], [9.488, 2.719, 22.889], [2.484, 7.971, 22.887], [5.987, 10.411, 22.944], [2.488, 10.413, 22.945], [4.236, 0.232, 21.126], [7.736, 2.754, 20.934], [5.819, 4.217, 15.621], [7.716, 3.695, 15.507], [7.626, 3.145, 18.863], [0.69, 3.1, 18.813], [4.418, 8.356, 18.812], [4.183, 6.99, 17.344], [8.166, 10.11, 17.334], [0.737, 9.26, 22.516], [7.738, 9.259, 22.515], [9.488, 10.409, 22.946], [4.075, 4.474, 17.326], [9.581, 9.272, 19.133], [5.92, 4.2, 18.969], [6.254, 0.474, 17.51], [9.468, 6.746, 19.321], [7.738, 0.23, 21.127], [2.394, 5.782, 17.406], [5.772, 5.705, 17.48], [9.486, 7.968, 22.884], [0.965, 8.347, 18.766], [2.363, 4.19, 18.974], [7.739, 4.013, 22.514], [0.132, 0.761, 14.865], [9.486, 5.162, 22.943], [6.021, 1.658, 19.273], [0.738, 4.011, 22.521], [4.298, 1.938, 17.158], [5.986, 2.722, 22.886], [9.402, 1.514, 19.325], [0.738, 0.228, 21.126], [0.739, 5.477, 21.128], [2.486, 2.722, 22.891], [9.489, 6.596, 21.414], [4.229, 8.007, 20.932], [9.445, 4.119, 19.209], [4.236, 5.481, 21.126], [8.002, 3.54, 13.552], [0.492, 4.783, 17.415], [4.524, 0.156, 14.745], [2.78, 4.997, 15.253], [10.268, 1.974, 17.203], [8.074, 6.786, 15.955], [0.571, 0.317, 13.176], [8.129, 5.682, 14.864], [7.448, 2.265, 17.066], [2.408, 1.673, 19.139], [10.284, 2.123, 12.364], [4.197, 1.801, 14.211], [9.84, 4.826, 12.752], [9.627, 3.276, 13.333], [8.492, 5.057, 13.506], [4.926, 9.25, 13.768], [9.51, 5.588, 17.953], [2.718, 5.245, 13.7], [1.976, 2.372, 16.114], [9.66, 0.269, 18.037], [2.999, 10.248, 15.5], [10.011, 3.249, 14.944]]}, "structure_after_r2SCAN": {"cell_angstrom": [10.5, 10.5, 28.0], "elements": "O O O O Si O O Si Si Si O O Si O O O O Si Si O O O O O Si Si O Si O O O O O Si Si Si O Si Si Si Si O O O O O O Si O O O O O O O O O O Si Si Si O O Si O O Si O O O Si O O O Hf O O Hf O O O Hf O O Hf O Hf Hf O O O O Hf Hf Hf O O O Hf Hf O O O O O O O Hf Hf Hf Hf O O Hf Hf O O O O Hf O O Hf Hf O Hf O Hf O O O Hf O O O O O O Hf O O O O O Ge O O Be Ge O O O O O O Be Be O Ge Be O Ge O O", "tags": "01001011111001110110111010011010100000000111001001101010000100000110111021211212122221222112111221122222221111111222111112112112121212122222121111111111111111111111", "positions_angstrom": [[6.782, 2.084, 7.292], [9.073, 8.324, 10.498], [2.41, 1.189, 8.089], [6.141, 0.869, 5.052], [0.468, 5.972, 12.298], [6.708, 7.78, 6.321], [5.102, 7.633, 11.777], [10.558, 2.02, 10.628], [10.288, 5.049, 9.6], [5.919, 8.848, 12.485], [3.72, 4.167, 12.772], [4.824, 8.987, 5.173], [7.979, 6.825, 6.739], [5.311, 2.364, 11.7], [4.566, 6.289, 9.506], [0.736, 5.866, 10.647], [10.348, 5.186, 7.974], [2.508, 0.434, 9.526], [8.344, 7.174, 9.608], [9.706, 1.882, 7.694], [1.444, 1.208, 10.507], [7.488, 8.326, 12.682], [8.818, 5.657, 9.938], [5.014, 4.557, 7.489], [5.312, 0.974, 10.906], [10.426, 5.354, 6.359], [1.465, 5.712, 5.907], [0.77, 2.013, 15.722], [2.113, 9.405, 9.151], [2.702, 5.34, 8.184], [10.459, 3.479, 10.024], [10.083, 3.88, 5.802], [6.026, 10.229, 11.631], [9.359, 0.531, 8.529], [7.016, 2.098, 5.679], [4.957, 0.007, 5.78], [5.346, 5.989, 5.23], [6.513, 0.741, 8.149], [1.21, 9.049, 7.812], [5.143, 7.518, 5.84], [9.977, 2.309, 6.148], [6.819, 7.199, 10.008], [9.53, 9.888, 12.586], [1.099, 9.843, 17.566], [9.336, 6.486, 5.863], [7.905, 10.429, 8.168], [3.855, 0.498, 10.366], [2.366, 6.455, 7.057], [0.948, 1.643, 5.813], [9.582, 6.712, 16.933], [6.171, 1.268, 9.589], [7.331, 5.355, 6.928], [10.034, 7.294, 12.655], [8.602, 1.874, 5.339], [4.029, 3.799, 9.987], [1.222, 7.476, 7.603], [6.362, 3.542, 5.279], [3.753, 7.246, 6.703], [2.174, 0.802, 6.493], [5.571, 6.508, 10.736], [5.979, 4.816, 6.209], [10.334, 9.829, 8.088], [5.356, 10.391, 7.378], [4.13, 4.898, 8.805], [1.809, 9.721, 6.465], [1.796, 5.952, 13.115], [4.672, 3.851, 11.546], [3.577, 0.885, 5.673], [9.422, 1.019, 10.072], [5.821, 5.05, 11.423], [9.003, 8.39, 12.119], [8.545, 7.534, 8.058], [8.104, 5.1, 21.131], [6.348, 0.114, 15.546], [2.852, 6.219, 21.428], [2.785, 6.477, 19.333], [7.197, 7.011, 16.842], [9.854, 0.967, 21.429], [1.666, 7.093, 17.135], [8.102, 7.626, 20.939], [8.266, 4.48, 17.404], [4.602, 3.635, 22.528], [4.594, 2.379, 20.945], [6.352, 7.592, 22.891], [2.852, 0.97, 21.429], [6.442, 6.495, 19.256], [6.354, 6.218, 21.423], [4.601, 8.884, 22.526], [2.855, 4.785, 22.958], [6.674, 9.032, 18.958], [3.001, 9.056, 19.017], [1.099, 7.625, 20.942], [8.217, 7.833, 18.62], [3.093, 0.019, 17.485], [4.484, 2.76, 18.868], [6.355, 4.784, 22.951], [1.1, 2.376, 20.947], [4.857, 9.597, 17.563], [4.193, 3.11, 15.535], [6.353, 0.968, 21.428], [9.853, 2.34, 22.899], [2.85, 7.592, 22.897], [6.352, 10.032, 22.954], [2.853, 10.034, 22.955], [4.602, -0.147, 21.136], [8.102, 2.376, 20.944], [6.122, 3.952, 15.652], [7.965, 3.432, 15.579], [7.978, 2.815, 18.895], [1.048, 2.768, 18.854], [4.8, 8.032, 18.858], [4.539, 6.685, 17.392], [8.524, 9.801, 17.294], [1.102, 8.881, 22.526], [8.103, 8.88, 22.524], [9.853, 10.03, 22.956], [4.402, 4.181, 17.372], [9.91, 8.931, 19.153], [6.276, 3.871, 18.969], [6.619, 0.145, 17.508], [9.857, 6.399, 19.316], [8.103, -0.149, 21.137], [2.729, 5.49, 17.475], [6.108, 5.403, 17.518], [9.852, 7.589, 22.894], [1.299, 8.005, 18.812], [2.708, 3.849, 19.022], [8.104, 3.634, 22.524], [0.594, 0.554, 14.809], [9.852, 4.783, 22.953], [6.388, 1.317, 19.253], [1.103, 3.632, 22.53], [4.6, 1.64, 17.175], [6.352, 2.343, 22.896], [9.779, 1.175, 19.307], [1.103, -0.151, 21.136], [1.105, 5.098, 21.137], [2.851, 2.343, 22.901], [9.855, 6.217, 21.424], [4.594, 7.628, 20.942], [9.798, 3.779, 19.198], [4.602, 5.102, 21.136], [8.237, 3.318, 13.573], [0.858, 4.431, 17.404], [4.773, 0.028, 14.813], [3.112, 4.805, 15.254], [10.599, 1.671, 17.148], [8.391, 6.509, 15.997], [0.102, 0.524, 13.194], [8.335, 5.463, 14.873], [7.778, 1.965, 17.054], [2.751, 1.337, 19.14], [10.384, 2.05, 12.32], [4.494, 1.656, 14.212], [9.932, 4.753, 12.703], [9.81, 3.284, 13.376], [8.568, 4.865, 13.521], [5.024, 9.145, 13.754], [9.884, 5.26, 17.937], [2.877, 5.084, 13.737], [2.294, 2.275, 16.09], [10.0, -0.094, 18.064], [3.253, 10.142, 15.557], [10.354, 3.018, 14.859]]}, "run_times": ["melt and quench of 2 cells with the learned potential PET-MAD, 64 runs (164 atoms): 3,076 to 6,267 s each on 4 vCPUs (AMD EPYC).", "r²SCAN relaxation, 128 runs (164 atoms): 103 to 547 s each on 16 vCPUs (AMD EPYC, Intel Xeon).", "HSE06 single point, 4 runs (164 atoms): 415 to 1,285 s each on 16 vCPUs (AMD EPYC, Intel Xeon)."]}